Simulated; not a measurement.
{"formula": "BaSiF6", "space_group": "Fm-3m", "property": "relaxed structure and formation energy", "method": {"name": "r²SCAN", "program": "dft", "known_error": "On oxides and halides in our tests, it missed measured formation enthalpies by 0.07 eV per atom and volumes by 1% on average. Its competing phases and elements may have used any of our builds. Put on one zero, their energies agreed within 0.13 meV per atom in nine of ten, but about one magnetic run in fifty ended in another state."}, "notes": ["A learned potential took the relaxation's first steps, and DFT finished it. No distortion of lower symmetry was looked for, except any that an order of spins or orbitals brings, so the crystal may be unstable against one.", "The hull is built from a list of measured and predicted phases of these elements, in the same method. Most of those were relaxed by a learned potential and then loosely by DFT, which in a few left the potential's cell as it was.", "The formation energy is relative to bcc Ba, diamond Si and F₂ molecules.", "The gap of a halide in r²SCAN is typically 25 to 35% too narrow, by our tests."], "structure": {"cell": {"a": 8.567}, "sites": [["Ba", "4a", 0, 0, 0], ["Si", "4b", 0.5, 0.5, 0.5], ["F", "24e", 0.3023, 0, 0]], "relaxed_in": "r²SCAN", "before_relaxation": {"source": "a calculated one from the Alexandria database", "space_group": "Fm-3m", "cell": {"a": 8.647}, "sites": [["Ba", "4a", 0, 0, 0], ["Si", "4b", 0.5, 0.5, 0.5], ["F", "24e", 0.3016, 0, 0]]}}, "values": {"formation_energy_eV_per_atom": -3.756, "energy_above_hull_meV_per_atom": 85, "cohesive_energy_eV_per_atom": 5.25, "band_gap_eV": 7.77, "gap_is_direct": true, "least_direct_gap_eV": 7.77, "density_g_per_cm3": 2.95, "volume_Å3_per_atom": 19.65, "magnetic_order": "none", "dimensions_of_bonding": 3, "is_polar": false, "nearest_neighbours_Å": {"Si–F": 1.69, "Ba–F": 2.59}, "neighbours": {"Ba": "6 F at 2.59 Å [BaF₆ octahedron]", "Si": "6 F at 1.69 Å [SiF₆ octahedron]", "F": "1 Si at 1.69 Å and 1 Ba at 2.59 Å"}, "lowest_mixture_of_other_formulas": [{"formula": "SiF4", "space_group": "I-43m", "share_of_atoms": 0.625, "formation_energy_eV_per_atom": -3.381, "structure_is_from": "the Materials Project"}, {"formula": "BaF2", "space_group": "Fm-3m", "share_of_atoms": 0.375, "formation_energy_eV_per_atom": -4.183, "structure_is_from": "the Materials Project"}], "energy_above_that_mixture_meV_per_atom": -74}, "measured": ["Measured on BaSiF6 (R-3m): density 4.279 g/cm³ (listed as specific gravity).", "Measured on BaSiF6 (rhombohedral, R-3m): density 4.29 g/cm³.", "Measured on BaSiF6 (R-3m): formation enthalpy -2894 kJ/mol (298 K).", "Measured on BaSiF6 (R-3m): formation enthalpy -2952 kJ/mol.", "Measured on BaSiF6 (R-3m): volume 13.08 Å³/atom (diffraction)."], "notes_on_the_results": {"notes": ["Through its 6 F, Ba shares corners with 6 Si. Through its 6 F, Si shares corners with 6 Ba.", "The crystal lies 85 meV per atom above another structure of this formula, a measured one (COD 1530106) in space group R-3m. That structure has a formation energy of −3.841 eV per atom and 13.1 Å³ per atom, and is listed with 8 atoms in its primitive cell. On its own mesh of k-points, that structure's gap is 8.8 eV in r²SCAN.", "No moments survive from a start with parallel spins.", "The band gap is direct, at Γ."]}, "run_times": {"relaxation_and_ground_state": ["r²SCAN single point, 2 runs (8 atoms): 6 s (6×6×6 k-mesh) and 7 s (4×4×4 k-mesh, spin-polarised) on 4 vCPUs (AMD EPYC).", "r²SCAN relaxation (8 atoms, 4×4×4 k-mesh, 5 steps): 8 s on 4 vCPUs (AMD EPYC).", "r²SCAN single point with band energies, 2 runs (8 atoms, 4×4×4 k-mesh): 5 s (bands at 2 k-points) and 6 s (bands at 32 k-points) on 4 vCPUs (AMD EPYC).", "Together these used 2.1 vCPU-minutes."]}}